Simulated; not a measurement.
{"formula": "CsRb2LaF6", "space_group": "C2/m", "property": "refractive index and optical absorption", "method": {"name": "r²SCAN by independent particles, moved to HSE06's gap, without excitons, local fields, phonons or spin–orbit coupling", "program": "dft", "known_error": "In our tests on 54 crystals with direct gaps over 1.2 eV, it missed the refractive index measured below the gap by 3% on average, while Abbe numbers were about a quarter too high, and absorption near the edge was often only half the measured."}, "notes": ["r²SCAN misplaces the f levels of La, so the transitions from or to them are unreliable.", "The onsets rest on HSE06's gap, which is too narrow in such halides, and leave out excitons, which lower a real edge and so take back part of that error. In our tests on five, that gap lay from 1.5 eV under the measured edge of absorption to 0.3 above it.", "The remaining notes are on the crystal's structure and ground state.", "The gap of a halide in r²SCAN is typically 25 to 35% too narrow, by our tests."], "caution": "Some of these results are doubtful; see the notes after them.", "values": {"refractive_index_at_long_wavelengths": 1.43, "electronic_permittivity": 2.05, "refractive_index_at_589_nm": 1.44, "birefringence_at_long_wavelengths": 0.004, "birefringence_at_589_nm": 0.004, "abbe_number": 82, "onset_of_direct_absorption_at_1_per_μm_eV": 8.09, "onset_above_band_gap_eV": 0.5, "onset_of_direct_absorption_at_10_per_μm_eV": 9.08, "direct_absorption_at_589_nm_per_μm": 0, "efficiency_of_an_ideal_solar_cell_0.5_μm_thick_by_direct_absorption_percent": 0.0}, "structure": {"cell": {"a": 11.945, "b": 6.987, "c": 6.997, "beta": 123.86}, "sites": [["Cs", "2a", 0, 0, 0], ["Rb", "4i", 0.2476, 0, 0.7128], ["La", "2d", 0, 0.5, 0.5], ["F", "4i", 0.2928, 0, 0.1455], ["F", "8j", 0.0853, 0.2705, 0.3717]], "relaxed_in": "r²SCAN", "starting_structure": "a calculated one from the Alexandria database"}, "ground_state": {"method": "r²SCAN", "program": "dft", "energy_above_hull_meV_per_atom": 61, "magnetic_order": "none"}, "notes_on_the_results": {"notes": ["Every transition is moved up by 1.20 eV, which makes the least direct gap 7.58 eV, as in HSE06. That is also its band gap.", "The transition across r²SCAN's least direct gap, at Γ, is weak: its Kane energy 2|p|²/m is 0.12 eV, as a mean over polarisations. The first transition at that point whose mean Kane energy is 1 eV or more lies 0.60 eV higher.", "Direct absorption that is under 1 per μm, but can still matter in a thick piece, begins at the least direct gap of 7.58 eV.", "The polarisations' onsets lie close together: their spread, from where one reaches 1 per μm to where all do, is 0.05 eV.", "Up to 15 eV, the mean ε₂, smoothed by 0.1 eV, has peaks of 2.4 at 10.7 eV and 1.4 at 11.9 eV.", "Spin–orbit coupling, which is left out, narrows the band gap by 0.08 eV, and may move the onsets by as much."]}, "run_times": {"this_property": ["HSE06 single point with band energies (10 atoms, 3×3×3 k-mesh, bands at 5 k-points): 13 s on 16 vCPUs (Intel Xeon).", "r²SCAN single point with independent-particle optics (10 atoms, 4×4×4 k-mesh, 101 bands, k·p interpolation between the k-points): 89 s on 4 vCPUs (Intel Xeon).", "r²SCAN single point with independent-particle optics (10 atoms, 4×4×4 k-mesh, 1 k-point for the optics, 41 empty bands): 19 s on 4 vCPUs (Intel Xeon).", "Together these used 11 vCPU-minutes."]}}